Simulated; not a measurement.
{"formula": "BiSbTeSe2", "space_group": "R3m", "property": "electronic permittivity and Born charges", "method": {"name": "HSE06 perturbation theory, with the ions held, on the structure from r²SCAN+rVV10", "program": "dft", "known_error": "In our tests of HSE06 on 19 crystals without moments, the electronic permittivity was typically 2% from the measured one, and at worst 35% too low."}, "notes": ["The structure's stability wasn't tested in HSE06.", "The remaining notes are on the crystal's structure and ground state.", "Without spin–orbit coupling, the gap in r²SCAN+rVV10 of a compound of Pb, Bi or Po can be far wider than the real one, as it is in PbTe and Bi₂Te₃.", "With spin–orbit coupling a gap in r²SCAN+rVV10 is usually too narrow, so it needn't be nearer the real one than the gap without."], "caution": "Some of these results are doubtful; see the notes after them.", "structure": {"cell": {"a": 4.174, "c": 29.811}, "sites": [["Bi", "3a", 0, 0, 0], ["Sb", "3a", 0, 0, 0.2084], ["Te", "3a", 0, 0, 0.817], ["Se", "3a", 0, 0, 0.3854], ["Se", "3a", 0, 0, 0.6035]], "relaxed_in": "r²SCAN+rVV10", "starting_structure": "a calculated one, made by putting other elements into a structure from the Materials Project or the Crystallography Open Database and relaxing it with the learned potential PET-OMat"}, "values": {"electronic_permittivity": null, "refractive_index": null, "principal_refractive_indices": null, "birefringence": null, "reflectance_below_the_gap": null, "electronic_polarisability_Å3_per_formula_unit": null, "electronic_permittivity_tensor": null, "born_charges_e": null}, "ground_state": {"method": "r²SCAN+rVV10", "program": "dft", "energy_above_hull_meV_per_atom": 0, "magnetic_order": "none"}, "notes_on_the_results": {"notes": ["The numbers that follow are only as calculated, and are too unsure to count as results. The response to a field didn't converge with the k-points of our usual mesh, and no finer one was run.", "Electronic permittivity ε∞, with the ions held: 19.18 in the plane of a and b and 11.04 along c, with a mean of 16.47. Well below the gap and above the vibrations, the mean gives a refractive index of 4.058, and the birefringence is 1.057, with the lower index for a field along c.", "Born charges in e, as means over directions: Bi +6.15 (principal values +3.08, +7.68 and +7.68), Sb +5.49 (principal values +2.60, +6.93 and +6.93), Te −2.40 (principal values −3.47, −3.47 and −0.26), Se1 −3.87 (principal values −4.93, −4.93 and −1.75), Se2 −5.37 (principal values −6.21, −6.21 and −3.67).", "Where the gap without exact exchange is narrow or closed, as it is here, HSE06's electronic permittivity can be far off.", "Spin–orbit coupling closes the gap in r²SCAN+rVV10, so these values, which leave it out, may be far off."]}, "run_times": {"this_property": ["HSE06 single point (5 atoms, 64 k-points): 19 s on 16 vCPUs (Intel Xeon).", "HSE06 DFPT permittivity and Born charges with their ground state (5 atoms, 64 k-points): 7.2 min on 16 vCPUs (AMD EPYC).", "Together these used 2.0 vCPU-hours."]}}